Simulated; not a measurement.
{"formula": "ScZr3Zn6", "space_group": "P2_1/m", "property": "relaxed structure and formation energy", "method": {"name": "r²SCAN", "program": "dft", "known_error": "On alloys and other crystals with few anions or none in our tests, it missed measured formation enthalpies by 0.05 eV per atom and volumes by 1.5% on average. Its competing phases and elements may have used any of our builds. Put on one zero, their energies agreed within 0.13 meV per atom in nine of ten, but about one magnetic run in fifty ended in another state."}, "notes": ["A learned potential took the relaxation's first steps, and DFT finished it. No distortion of lower symmetry was looked for, except any that an order of spins or orbitals brings, so the crystal may be unstable against one.", "The hull is built from a list of measured and predicted phases of these elements, in the same method. Most of those were relaxed by a learned potential and then loosely by DFT, which in a few left the potential's cell as it was.", "In our tests the cohesive energies of 22 transition metals missed by 0.4 eV per atom on average, and a compound carries its elements' errors in proportion.", "The states at the Fermi level are averaged over about 0.1 eV.", "A label such as Zr1 counts that element's sites, in the structure's order.", "The formation energy is relative to hcp Sc (ferromagnetic in r²SCAN, unlike the real metal; the moments lower that metal by about 40 meV per Sc atom), ω-Zr (lower in r²SCAN than its usual form) and hcp Zn.", "Our list of phases has no other structure of this formula, so none was compared."], "values": {"formation_energy_eV_per_atom": -0.285, "energy_above_hull_meV_per_atom": 85, "cohesive_energy_eV_per_atom": 3.28, "band_gap_eV": 0.0, "states_at_fermi_level_per_eV_per_atom": 0.53, "unenhanced_sommerfeld_coefficient_mJ_per_K2_per_mol_of_atoms": 1.24, "density_g_per_cm3": 6.76, "volume_Å3_per_atom": 17.45, "magnetic_order": "none", "dimensions_of_bonding": 3, "is_polar": false, "nearest_neighbours_Å": {"Sc–Zn": 2.71, "Zn–Zn": 2.76, "Zr–Zn": 2.76}, "neighbours": {"Sc": "10 Zn at 2.71 to 3.16 Å, 2 Sc at 3.37 Å and 2 Zr at 3.41 and 3.51 Å", "Zr1": "11 Zn at 2.76 to 3.20 Å and 3 Zr (2 at 3.28 and 1 at 3.49 Å)", "Zr2": "9 Zn at 2.81 to 3.30 Å, 4 Zr (2 at 3.16 and 2 at 3.21 Å) and 1 Sc at 3.51 Å", "Zr3": "8 Zn at 2.82 to 2.93 Å, 5 Zr (2 at 3.21, 2 at 3.28 and 1 at 3.49 Å) and 1 Sc at 3.41 Å", "Zn1": "3 Sc (2 at 2.78 and 1 at 2.81 Å), 4 Zr (1 at 2.86, 2 at 2.87 and 1 at 3.02 Å) and 6 Zn at 2.86 to 3.24 Å", "Zn2": "1 Sc at 2.72 Å, 5 Zr at 2.77 to 2.97 Å and 7 Zn (2 at 2.77, 3 at 3.22 and 2 at 3.23 Å)", "Zn3": "7 Zr at 2.82 to 2.99 Å and 5 Zn (1 at 2.88, 2 at 3.19 and 2 at 3.22 Å)", "Zn4": "3 Sc (2 at 2.73 and 1 at 2.89 Å), 6 Zn (1 at 2.81 and 5 at 3.16 to 3.23 Å) and 4 Zr (1 at 2.84, 1 at 2.85 and 2 at 2.99 Å)", "Zn5": "8 Zn at 2.76 to 2.88 Å, 2 Sc at 3.16 Å and 4 Zr (2 at 3.17, 1 at 3.20 and 1 at 3.30 Å)", "Zn6": "1 Sc at 2.71 Å, 4 Zr (2 at 2.76, 1 at 2.80 and 1 at 2.93 Å) and 9 Zn (3 at 2.76 to 2.79 and 6 at 3.22 to 3.34 Å)"}, "lowest_mixture_of_other_formulas": [{"formula": "ZrZn2", "space_group": "Fd-3m", "share_of_atoms": 0.6, "formation_energy_eV_per_atom": -0.374, "structure_is_from": "the Materials Project"}, {"formula": "ScZn", "space_group": "Pm-3m", "share_of_atoms": 0.2, "formation_energy_eV_per_atom": -0.407, "structure_is_from": "the Materials Project"}, {"formula": "ZrZn", "space_group": "Pm-3m", "share_of_atoms": 0.2, "formation_energy_eV_per_atom": -0.322, "structure_is_from": "the Materials Project"}], "energy_above_that_mixture_meV_per_atom": 85}, "structure": {"cell": {"a": 8.255, "b": 4.502, "c": 9.711, "beta": 104.68}, "sites": [["Sc", "2e", 0.0559, 0.25, 0.3913], ["Zr", "2e", 0.2351, 0.25, 0.9951], ["Zr", "2e", 0.469, 0.25, 0.6043], ["Zr", "2e", 0.6462, 0.25, 0.2054], ["Zn", "2e", 0.1424, 0.25, 0.6903], ["Zn", "2e", 0.3342, 0.25, 0.2899], ["Zn", "2e", 0.5559, 0.25, 0.9054], ["Zn", "2e", 0.7664, 0.25, 0.5075], ["Zn", "2e", 0.8566, 0.25, 0.8068], ["Zn", "2e", 0.9514, 0.25, 0.1033]], "relaxed_in": "r²SCAN", "before_relaxation": {"source": "a calculated one from the Alexandria database", "space_group": "P2_1/m", "cell": {"a": 8.337, "b": 4.529, "c": 9.751, "beta": 104.05}, "sites": [["Sc", "2e", 0.0546, 0.25, 0.39], ["Zr", "2e", 0.2379, 0.25, 0.9931], ["Zr", "2e", 0.4662, 0.25, 0.6027], ["Zr", "2e", 0.6471, 0.25, 0.2065], ["Zn", "2e", 0.1427, 0.25, 0.6889], ["Zn", "2e", 0.3359, 0.25, 0.2892], ["Zn", "2e", 0.5562, 0.25, 0.9046], ["Zn", "2e", 0.7663, 0.25, 0.5081], ["Zn", "2e", 0.8554, 0.25, 0.8072], ["Zn", "2e", 0.9519, 0.25, 0.1014]]}}, "notes_on_the_results": {"notes": ["No lower state came from starting with parallel or opposed spins."]}, "run_times": {"relaxation_and_ground_state": ["The learned potential PET-MAD, first guess at the structure, which DFT may not use (20 atoms): 12 s on 4 vCPUs (AMD EPYC).", "r²SCAN single point (20 atoms, 30 k-points, spin-polarised): 58 s on 4 vCPUs (Intel Xeon).", "r²SCAN single point, 11 runs: from 11 s (20 atoms, 96 k-points, spin-polarised, light settings) to 45 s (40 atoms, 60 k-points, spin-polarised, light settings) on 16 vCPUs (Intel Xeon), summing to 4.8 min.", "r²SCAN relaxation (20 atoms, 120 k-points, 5 steps): 43 s on 16 vCPUs (Intel Xeon).", "r²SCAN single point with band energies (20 atoms, 140 k-points, bands at 195 k-points): 35 s on 16 vCPUs (Intel Xeon).", "Together these used 1.7 vCPU-hours."]}}